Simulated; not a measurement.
{"formula": "Gd3CuSiS7", "space_group": "P6_3", "property": "electronic permittivity and Born charges", "method": {"name": "HSE06 perturbation theory, with the ions held, on the structure from r²SCAN, in its magnetic order and averaged over that order's domains", "program": "dft", "known_error": "In our tests of HSE06 on 15 magnetic insulators, beside four in which it gave no value or didn't finish, the electronic permittivity was typically 6% from the measured one, and no crystal's mean error was much over 10%, except in two compounds of Eu, whose values were 20 and 51% too high."}, "notes": ["The indices and the reflectance, at normal incidence, hold well below the gap and above the vibrations, and the polarisability is by Clausius and Mossotti's relation. A single permittivity is a mean over directions, and the single index and the reflectance follow from the mean electronic permittivity. The principal indices are listed lowest first, and the birefringence is their spread.", "Tensors have x along a and y in the plane of a and b, and a Born tensor is that of the atom at its site's listed position, with a row for each direction of the field. An element's sites are numbered in the structure's order.", "The structure's stability wasn't tested in HSE06.", "The remaining notes are on the crystal's structure and ground state.", "The gap in r²SCAN is typically 20 to 30% too narrow, by our tests.", "r²SCAN can choose the wrong magnetic order, or give one to a crystal that really has none."], "caution": "The crystal's structure or ground state is in some doubt; see the notes after the results.", "structure": {"cell": {"a": 9.976, "c": 5.72}, "sites": [["Gd", "6c", 0.1271, 0.3571, 0], ["Cu", "2a", 0, 0, 0.4634], ["Si", "2b", "1/3", "2/3", 0.5888], ["S", "2b", "1/3", "2/3", 0.2217], ["S", "6c", 0.0911, 0.2544, 0.4771], ["S", "6c", 0.1088, 0.5851, 0.7349]], "relaxed_in": "r²SCAN", "starting_structure": "a calculated one from the Materials Project"}, "values": {"electronic_permittivity": 6.5, "refractive_index": 2.55, "principal_refractive_indices": [2.514, 2.568, 2.568], "birefringence": 0.053, "reflectance_below_the_gap": 0.191, "electronic_polarisability_Å3_per_formula_unit": 38.1, "electronic_permittivity_tensor": [[6.59, 0, 0], [0, 6.59, 0], [0, 0, 6.32]], "born_charges_e": [{"site": "Gd", "mean": 4.03, "tensor": [[3.44, -0.19, -0.33], [-0.09, 4.87, -0.5], [-0.23, -0.11, 3.78]]}, {"site": "Cu", "mean": 0.33, "tensor": [[0.24, -0.02, 0], [0.02, 0.24, 0], [0, 0, 0.51]]}, {"site": "Si", "mean": 2.92, "tensor": [[2.72, 0.22, 0], [-0.22, 2.72, 0], [0, 0, 3.32]]}, {"site": "S1", "mean": -2.11, "tensor": [[-1.86, -0.05, 0], [0.05, -1.86, 0], [0, 0, -2.62]]}, {"site": "S2", "mean": -2.3, "tensor": [[-2.78, -0.17, -0.07], [-0.28, -1.58, 0.12], [0.03, 0.13, -2.53]]}, {"site": "S3", "mean": -2.11, "tensor": [[-2.54, 0.16, -0.02], [0.26, -2.14, 0.23], [-0.13, 0.16, -1.66]]}]}, "ground_state": {"method": "r²SCAN", "program": "dft", "energy_above_hull_meV_per_atom": 0, "magnetic_order": "ferrimagnetic", "kind_of_order_is_decided_in_this_method": false}, "notes_on_the_results": {"notes": ["The remaining notes are on the crystal's structure and ground state.", "The magnetic order is undecided, since the lowest states are too close to rank with confidence.", "The gap depends on the order: in r²SCAN and on the same k-points, another state, with opposed spins and no net moment, has a gap that is 0.05 eV wider."]}, "run_times": {"this_property": ["HSE06 single point (24 atoms, 12 k-points, spin-polarised): 83 s on 16 vCPUs (AMD EPYC).", "HSE06 DFPT permittivity and Born charges with their ground state (24 atoms, 12 k-points, further k-points of its own for the field's response, spin-polarised): 18 min on 32 vCPUs (Intel Xeon).", "Together these used 9.7 vCPU-hours."]}}